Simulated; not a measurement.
{"property": "hyperfine couplings of a paramagnetic defect, as ESR and ENDOR would see them", "host": "rock-salt MgO", "formula": "MgO", "defect": "Pd on a site of Mg", "symbol": "Pd_Mg", "charge": 0, "spin_S": "1", "method": "Every coupling is calculated by DFT, and not measured, in the plane-wave PAW program VASP 6.6.1 (a patched build), with the tensors as in Szász, Hornos, Marsman and Gali (Phys. Rev. B 88, 075202). Each is under its method's name: the screened hybrid HSE06; DD-PBE0, an unscreened hybrid with a share of 1/ε∞ = 0.333 of exact exchange (with ε∞ from r²SCAN in our DFT code); the meta-GGA r²SCAN; or the GGA PBEsol. With less exact exchange a trapped carrier tends to spread further. The cell has 160 sites, on r²SCAN's lattice from our DFT code, with the Γ point alone, a cutoff of 405 eV and the PAW files Mg_pv, O and Pd_sv_GW. The starting structure and the spin came from an earlier search over sites, shapes and spins, in r²SCAN and HSE06 in our DFT code. HSE06 relaxed it at that spin, aiming at forces under 0.05 eV/Å. Each method was then made self-consistent at that one structure and spin, from HSE06's orbitals. The contact term includes VASP's perturbative term for the core's polarisation at O and Pd, which VASP finds with a GGA's potential in every method. It leaves out the frozen core's polarisation at Mg. No quadrupole coupling is given for Pd, as the field gradient there depends too much on the PAW file or on spin–orbit coupling. No zero-field splitting is given, since this method can't give one for spins on heavier atoms or on separate anions. The calculation is scalar-relativistic, with no spin–orbit coupling, and so has no g shift and no orbital term. It has no vibrations either. Nuclear spins, moments and abundances are from EasySpin's table, after Stone (IAEA INDC(NDS)-0658 and 0650).", "lab_check": "For transition-metal guests' own nuclei, the method missed its check against 28 measured couplings: HSE06's median error in a coupling's size was 39%, with 8 within 30%. DD-PBE0's was 39%, r²SCAN's 51% and PBEsol's 48%. Even the 16 d³ and d⁵ ions of V to Fe, which have little orbital moment, were all too small in size in HSE06, by 30 to 57%. The 5 d⁷ and d⁸ ions of Co, Ni and Cu, whose orbital term is left out, were all too large, by 15 to 216%. For nuclei other than transition-metal guests' own, the method passed its check against 73 measured couplings of 45 centres: HSE06's median error in a coupling's size was 7%, with 65 within 30%. DD-PBE0's was 7%, r²SCAN's 10% and PBEsol's 19%. HSE06's median error in 16 measured quadrupole couplings' sizes was 8%, and 58 of 71 centres had the point group of their source's model. Signs weren't checked, and many of the measured values were read from abstracts or from others' tables. Another 8 measured centres have no finished calculation.", "known_error": "In tests in HSE06 on a few centres, the largest coupling of the atom with the most spin changed by up to 7% in a cell twice as large (5 centres, in SiC, AlN, Si₃N₄ and HfO₂), by up to 3% with a higher cutoff and finer grids (9 centres), and by under 1% when relaxed further (10). In the first two of those tests, weaker couplings changed by up to 11% and 6%. All of those were at the Γ point. For five more centres in smaller cells of InGaZnO₄, In₂O₃ and ZnO, three of them at a mean-value point, the higher cutoff and finer grids changed none by over 4%. In narrower gaps the spin reaches further, and the errors are larger: for Se⁺ in Si, in PBEsol, 512 sites on a mesh changed the nearest Si's coupling by about 20%, and a weaker one by over a factor of two. Each PAW file was tested on a few small radicals or free ions, against all-electron X2C in PySCF in the same functional, with the coupling's operator by our own code. Each isotope below has VASP's error in a for the worst test with s-like spin, and for the worst with pure p or d spin, whose a comes from polarisation alone, where there was such a test. Those errors are percentages of the all-electron HSE06 value, and a positive one lies on the side away from zero. With p or d spin, much of r²SCAN's and PBEsol's difference from HSE06 in a is this error in the core's treatment, so b and the atoms' spins compare the functionals more fairly. The field gradients weren't tested in that way. Quadrupole couplings of B, Zn, Ga, Ge and In may be somewhat off. Searching 47 defects again, with three times the random moves, found a state that was over 0.1 eV lower at 5 of their 154 stable charges (3%), all in oxides.", "definitions": "Couplings are for H = S·A·I, with the state's whole spin S, and include the sign of the isotope's magnetic moment. The isotropic part a is the contact term. The axial part b is half of the dipolar principal value of largest size, so an axial tensor has a + 2b along its axis and a − b across it. At g = 2, 28.0 MHz splits a line by 1 mT. Vzz is the electric field gradient's principal value of largest size, and η is |Vxx − Vyy|/|Vzz|. In the methods other than HSE06, b and Vzz are from the principal values whose axes lie nearest to HSE06's. An atom's spin is the net spin, in electrons, of all the space that is nearer to it than to any other atom, so a vacancy's is shared among its neighbours. The parts by angular momentum are those within its PAW sphere, which misses much of a diffuse orbital and can take in some of a neighbour's. Places are in Å from the defect's middle. They and the axes are in the Cartesian frame of the primitive cell below. A small v is a vacancy.", "notes": ["Spin lies in the d shell of Pd. Except in high-spin d⁵ and octahedral d³, the missing orbital term can change its couplings by up to a factor of three, or even their sign."], "structure_in_HSE06": {"in_words": "One Pd lies on a 6-fold site of Mg, with 6 O at 2.20 Å.", "atoms_as_element_x_y_z_spin": ["Pd 0.00 0.00 0.00 1.36", "O 2.20 0.00 0.00 0.10", "O 0.00 0.00 2.20 0.10", "O 0.00 0.00 -2.20 0.10", "O -2.20 0.00 0.00 0.10", "O 0.00 -2.20 0.00 0.10", "O 0.00 2.20 0.00 0.10"]}, "spin_on_all_atoms_by_element": {"HSE06": {"Mg": 0.01, "O": 0.63, "Pd": 1.36}, "DD-PBE0": {"Mg": 0.01, "O": 0.59, "Pd": 1.41}, "r²SCAN": {"Mg": 0.02, "O": 0.67, "Pd": 1.31}, "PBEsol": {"Mg": 0.03, "O": 0.74, "Pd": 1.23}}, "isotopes": {"¹⁰⁵Pd": {"I": "5/2", "γ/2π_MHz/T": -1.959, "Q_barn": 0.66, "natural_abundance_percent": 22.33, "tests_on_radicals": {"with pure d spin": {"all_electron_a_in_HSE06_MHz": 134, "VASP's_error_percent": {"HSE06": 2, "r²SCAN": 11, "PBEsol": 0}}}}, "¹⁷O": {"I": "5/2", "γ/2π_MHz/T": -5.774, "Q_barn": -0.0256, "natural_abundance_percent": 0.038, "tests_on_radicals": {"with s-like spin": {"all_electron_a_in_HSE06_MHz": -275, "VASP's_error_percent": {"HSE06": 3, "r²SCAN": 15, "PBEsol": 6}}, "with pure p spin": {"all_electron_a_in_HSE06_MHz": -58.8, "VASP's_error_percent": {"HSE06": 5, "r²SCAN": 69, "PBEsol": 19}}, "VASP's_error_in_b_in_HSE06_percent": 2}}, "²⁵Mg": {"I": "5/2", "γ/2π_MHz/T": -2.608, "Q_barn": 0.199, "natural_abundance_percent": 10.0, "tests_on_radicals": {"with s-like spin": {"all_electron_a_in_HSE06_MHz": -177, "VASP's_error_percent": {"HSE06": 0, "r²SCAN": -6, "PBEsol": 0}}, "VASP's_error_in_b_in_HSE06_percent": 1}}}, "about_the_shells": "No symmetry was imposed on the runs. The approximate point group has those of the crystal's operations that keep the nearby atoms within 0.07 Å (0.2 Å in a flexible network, if its bonds match), and the main spins and their couplings within 15%, in HSE06 or on a mesh if one was run. Spins and tensors are averaged over it, since the supercell and its k-point often have less symmetry than the defect. Where they split like nuclei by more than that, the group found is too low. A shell is the nuclei of one element that lie about as far from the defect's middle and whose principal values match within about 5% of the largest, by symmetry or by chance. Its values are their mean, and its place, neighbours and axis are those of one of them. Only the defect's own atoms, those with the most spin and the most strongly coupled are given, and none that lies nearly as close to the defect's image in the next cell. The values are for one frozen structure, whose spin can be gathered on fewer atoms than ESR finds. A real centre that hops or tunnels between like distortions shows their average, and one on another of the host's sites may differ.", "approximate_point_group": "Oh", "shells": [{"nucleus": "¹⁰⁵Pd", "count": 1, "role": "the defect's own and the one with the most spin in HSE06", "place_Å": "0.00 0.00 0.00", "neighbours": "6 O at 2.20 Å", "spin_on_each_atom": {"HSE06": 1.364, "DD-PBE0": 1.406, "r²SCAN": 1.315, "PBEsol": 1.227}, "spin_in_its_sphere_in_HSE06": {"s": -0.003, "p": -0.006, "d": 1.373}, "isotropic_a_MHz": {"HSE06": 105, "DD-PBE0": 119, "r²SCAN": 113, "PBEsol": 58.3}, "core's_part_of_a_in_HSE06_MHz": 25.3, "axial_b_MHz": {"HSE06": 0.0, "DD-PBE0": 0.0, "r²SCAN": 0.0, "PBEsol": 0.0}, "principal_values_in_HSE06_MHz": [105, 105, 105]}, {"nucleus": "¹⁷O", "count": 6, "place_Å": "2.20 0.00 0.00", "from_the_nearest_atom_with_the_most_spin_Å": 2.2, "neighbours": "5 Mg at 2.04 to 2.11 Å and 1 Pd at 2.20 Å", "spin_on_each_atom": {"HSE06": 0.1, "DD-PBE0": 0.095, "r²SCAN": 0.106, "PBEsol": 0.116}, "spin_in_its_sphere_in_HSE06": {"s": 0.008, "p": 0.086}, "isotropic_a_MHz": {"HSE06": -30.9, "DD-PBE0": -31.5, "r²SCAN": -33.6, "PBEsol": -29.4}, "core's_part_of_a_in_HSE06_MHz": 6.98, "axial_b_MHz": {"HSE06": -9.31, "DD-PBE0": -9.0, "r²SCAN": -9.73, "PBEsol": -9.9}, "principal_values_in_HSE06_MHz": [-49.5, -21.6, -21.6], "axis_of_b_in_HSE06": "1.00 0.00 0.00", "quadrupole_coupling_eQVzz/h_MHz": {"HSE06": -2.31, "DD-PBE0": -2.2, "r²SCAN": -2.32, "PBEsol": -2.59}, "η_in_HSE06": 0.0}, {"nucleus": "²⁵Mg", "count": 6, "place_Å": "4.24 0.00 0.00", "from_the_nearest_atom_with_the_most_spin_Å": 4.24, "neighbours": "6 O at 2.04 to 2.11 Å", "spin_on_each_atom": {"HSE06": 0.007, "DD-PBE0": 0.007, "r²SCAN": 0.008, "PBEsol": 0.009}, "spin_in_its_sphere_in_HSE06": {"s": 0.002, "p": 0.002, "d": 0.001}, "isotropic_a_MHz": {"HSE06": -1.75, "DD-PBE0": -1.61, "r²SCAN": -1.88, "PBEsol": -2.31}, "axial_b_MHz": {"HSE06": -0.24, "DD-PBE0": -0.23, "r²SCAN": -0.26, "PBEsol": -0.27}, "principal_values_in_HSE06_MHz": [-2.23, -1.51, -1.51], "axis_of_b_in_HSE06": "1.00 0.00 0.00", "quadrupole_coupling_eQVzz/h_MHz": {"HSE06": -2.5, "DD-PBE0": -2.54, "r²SCAN": -2.54, "PBEsol": -2.16}, "η_in_HSE06": 0.0}, {"nucleus": "²⁵Mg", "count": 12, "place_Å": "2.11 0.00 -2.11", "from_the_nearest_atom_with_the_most_spin_Å": 2.98, "neighbours": "6 O at 2.10 to 2.11 Å", "spin_on_each_atom": {"HSE06": -0.003, "DD-PBE0": -0.003, "r²SCAN": -0.003, "PBEsol": -0.002}, "isotropic_a_MHz": {"HSE06": 0.36, "DD-PBE0": 0.36, "r²SCAN": 0.37, "PBEsol": 0.4}, "axial_b_MHz": {"HSE06": -0.12, "DD-PBE0": -0.13, "r²SCAN": -0.12, "PBEsol": -0.12}, "principal_values_in_HSE06_MHz": [0.51, 0.47, 0.11], "axis_of_b_in_HSE06": "0.71 0.00 -0.71", "quadrupole_coupling_eQVzz/h_MHz": {"HSE06": 1.36, "DD-PBE0": 1.37, "r²SCAN": 1.4, "PBEsol": 1.23}, "η_in_HSE06": 0.14}], "agreement_between_methods": {"about": "Each is against HSE06. The overlap is 1 − Σ|s − s′|/Σ(|s| + |s′|) over all atoms, and is 1 where their spins are the same. The counts and the mean are over the shells above that have a principal value of 5 MHz or more in HSE06, and the mean is of the changes' sizes, in the principal value whose axis lies nearest to that of HSE06's largest.", "DD-PBE0": {"overlap_of_the_atoms'_spins": 0.98, "shells_with_the_same_sign_of_a": "2 of 2", "same_strongest_shell": true, "mean_change_in_the_largest_principal_value_percent": 7}, "r²SCAN": {"overlap_of_the_atoms'_spins": 0.98, "shells_with_the_same_sign_of_a": "2 of 2", "same_strongest_shell": true, "mean_change_in_the_largest_principal_value_percent": 7}, "PBEsol": {"overlap_of_the_atoms'_spins": 0.93, "shells_with_the_same_sign_of_a": "2 of 2", "same_strongest_shell": true, "mean_change_in_the_largest_principal_value_percent": 23}}, "host_crystal": {"space_group": "Fm-3m", "primitive_cell_Å": ["2.1019 -2.1019 0.0000", "-2.1019 0.0000 -2.1019", "2.1019 2.1019 0.0000"], "supercell_matrix": [[1, 4, 5], [-1, -2, 3], [3, -2, -1]], "nearest_image_Å": 12.6}, "run_times": ["a rough start in PBEsol or PBEsol+U, an HSE06 relaxation, and the couplings in HSE06 and then in the three other methods, in VASP (160 atoms): 4,737 s on 16 vCPUs (AMD EPYC)."]}